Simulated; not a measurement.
{"formula": "Mg7Ga2Al2", "space_group": "P-1", "property": "optical response and colour of a metal", "method": {"name": "r²SCAN", "program": "dft", "known_error": "In our tests on 21 metals, its reflectance near 633 nm missed the measured one by 4 percentage points in the median, but by 19 to 28 in copper, TiN and AuAl₂, and in an earlier test by 38 in VN."}, "notes": ["The spectrum is that of independent particles, without local fields or spin–orbit coupling. The free electrons' damping isn't calculated, but taken as 0.1 eV. The transitions between bands are smeared by 0.1 eV, and their lifetimes, which would smooth peaks and dips, are left out.", "A reflectance is a flat surface's at normal incidence, and the colour is that of its mirror reflection in daylight. They and ε are means over polarisations. The film is free-standing and has that mean ε, and the sunlight is AM1.5G. The sphere is far smaller than the wavelength, and a value for a range is a mean over photon energy.", "The lowest plasmon is taken as the first energy at which ε₁ rises through zero with an ε₂ under 2, or under 5 if that zero is sharp. The strongest peak of energy loss can lie far higher. Over 8 eV ε₁ often grazes zero, so the plasmon can be many eV wide, and another zero could have counted. Its energy hasn't been tested against measurement."], "structure": {"cell": {"a": 5.685, "b": 6.253, "c": 7.074, "alpha": 92.61, "beta": 101.85, "gamma": 110.78}, "sites": [["Mg", "1a", 0, 0, 0], ["Mg", "2i", 0.1225, 0.6503, 0.3599], ["Mg", "2i", 0.421, 0.979, 0.7486], ["Mg", "2i", 0.4724, 0.5057, 0.7502], ["Ga", "2i", 0.2106, 0.6541, 0.9819], ["Al", "2i", 0.1644, 0.1546, 0.4181]], "relaxed_in": "r²SCAN", "starting_structure": "a calculated one from the Alexandria database"}, "values": {"unscreened_plasma_energy_of_free_electrons_eV": 5.19, "least_unscreened_plasma_energy_over_polarisations_eV": 4.79, "polarisation_of_plasmon_and_onset": "in the direction in which the crystal conducts best", "lowest_plasmon_eV": 12.47, "interband_onset_eV": null, "reflectance_percent": {"450 nm": 80, "550 nm": 78, "633 nm": 77, "650 nm": 77}, "permittivity_at_633_nm": {"ε1": -27, "ε2": 32}, "interband_ε2": {"0.5 eV": 96, "0.75 eV": 73, "1 eV": 62, "1.25 eV": 55, "1.5 eV": 51, "2 eV": 30, "3 eV": 9.0, "5 eV": 1.6}, "plasmonic_quality_−ε1/ε2_at_633_nm": 0.83, "colour_CIELAB": {"L*": 91, "a*": 0, "b*": -1, "C*": 1}, "sunlight_absorbed_by_an_opaque_piece_percent": 23, "daylight_through_a_10_nm_film_percent": 13, "width_of_hyperbolic_range_eV": 0.0, "absorption_of_a_small_sphere_in_water_um2_per_um3": {"400 to 700 nm": 7.3, "700 to 1350 nm": 2.4}, "mean_interband_ε2_from_800_to_2500_nm": 65}, "ground_state": {"method": "r²SCAN", "program": "dft", "energy_above_hull_meV_per_atom": 84, "magnetic_order": "none"}, "notes_on_the_results": {"notes": ["The free electrons' plasma energy is 5.19 eV (5.7 at 34° from a, 5.1 at 23° from c and 4.8 at 45° from b). The plasmon is given for light polarised in the direction in which the crystal conducts best. With the transitions between bands, the lowest plasmon lies at 12.47 eV, where that polarisation's ε₁ rises through zero and ε₂, with the free electrons' part, is 0.10.", "For light polarised in the direction in which the crystal conducts best, the ε₂ of the transitions between bands is already over 1 at 0.3 eV, the lowest energy that is looked at, so no onset is given. A clear window, in which it stays under 1 just above the plasmon, is looked for only where the plasmon lies under 5 eV.", "At 633 nm, depending on the polarisation, the reflectance runs from 73 to 79%, a contrast of 6 points.", "The absorption of a small sphere of it in water has no strong, clear peak between 0.5 and 5 eV, but rises to 122 μm² per μm³ by 5 eV. The sphere's plasmon needs ε₁ near −3.5 and a small ε₂.", "From 0.79 eV to 1.29 eV, ε₁ is negative for one polarisation and positive for another. But to count as hyperbolic it has to be larger in size than ε₂ in both, and no such range is 0.05 eV wide. Within that stretch it comes nearest at 0.94 eV, where ε is −30 + 54i at 44° from c and 6.4 + 68i at 51° from b."]}, "run_times": {"this_property": ["r²SCAN single point with independent-particle optics (11 atoms, 280 k-points, 119 bands, k·p interpolation between the k-points): 31 s on 16 vCPUs (AMD EPYC)."]}}